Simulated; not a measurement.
{"formula": "TiCr2Mn", "space_group": "F-43m", "property": "magnetic moments under pressure", "method": {"name": "r²SCAN, from cells of slightly less and more volume with the shape and atoms relaxed, at 0 K", "program": "dft", "known_error": "In our tests of r²SCAN on three strongly magnetic metals, the net moment's fall with pressure was within 12% of the measured one in two of them, but three times too small in YFe₂, and in 29 crystals whose d ln m/d ln V was 1 or more, another meta-GGA found no magnetic order in half, and typically differed by a factor of two in the rest."}, "notes": ["r²SCAN can give V, Cr or Mn moments that are too large, or that the real metal lacks, and may then make it far too soft. In one test, on ten metals in which a third or more of the atoms were of those elements and had at least 1 μB, three bulk moduli were 24 to 43% below the measured ones, and the rest within 18%.", "The remaining notes are on the crystal's structure and ground state.", "r²SCAN puts the magnetic metals Cr, Fe and Co too low in energy beside many of their compounds, so one that has been made can seem unstable, most of all where that element is among its competing phases.", "r²SCAN can give a metal moments that are too large, or that the real one lacks, and can choose the wrong order.", "r²SCAN's large moments on Cr made several metals' volumes over 5% too large in our tests."], "values": {"log_moment_slope_with_log_volume": 2.42, "hydrostatic_bulk_modulus_GPa": 97.1}, "structure": {"cell": {"a": 5.969}, "sites": [["Ti", "4a", 0, 0, 0], ["Cr", "4b", 0.5, 0.5, 0.5], ["Cr", "4c", 0.25, 0.25, 0.25], ["Mn", "4d", 0.75, 0.75, 0.75]], "relaxed_in": "r²SCAN", "starting_structure": "a calculated one from the Open Quantum Materials Database"}, "ground_state": {"method": "r²SCAN", "program": "dft", "energy_above_hull_meV_per_atom": 102, "magnetic_order": "ferrimagnetic"}, "notes_on_the_results": {"notes": ["With 2% less and more volume (steps of 0.02 in ln V), and the shape and atoms relaxed, in the same magnetic order, the pressure changes by +2.09 and −1.79 GPa, which is a bulk modulus of 97.1 GPa.", "The integral of the spin density's size, which is 2.07 μB per atom, changes by −4.82% when squeezed and by +4.86% when stretched, so d ln m/d ln V is 2.42. The net moment changes by −0.019 and +0.029 μB per formula unit."]}, "run_times": {"this_property": ["r²SCAN relaxation in a fixed cell, 3 runs (4 atoms, 16×16×16 k-mesh, spin-polarised, 1 step): 11 to 14 s each on 16 vCPUs (Intel Xeon), summing to 38 s."]}}